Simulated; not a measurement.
{"formula": "RhGa3", "space_group": "Cmcm", "property": "electric field gradients and quadrupole couplings", "method": {"name": "r²SCAN", "program": "dft", "known_error": "In our tests on 74 crystals, 83 quadrupole couplings of various elements lay typically 10% from the measured ones, and within 25% four times in five, though small ones can be far off."}, "notes": ["The gradients are for atoms at rest. Vzz is the tensor's principal value of largest size. A coupling is the size of eQVzz/h, for the isotope's tabulated quadrupole moment Q (Stone, IAEA, INDC(NDS)-0833, 2021). A site's number counts its element's sites in the structure's order."], "caution": "Some of these results are doubtful; see the notes after them.", "structure": {"cell": {"a": 3.268, "b": 9.081, "c": 8.39}, "sites": [["Rh", "4c", 0, 0.2342, 0.25], ["Ga", "4c", 0, 0.9539, 0.25], ["Ga", "8f", 0, 0.3634, 0.5381]], "relaxed_in": "r²SCAN", "starting_structure": "a measured one from the Crystallography Open Database"}, "values": {"sites": {"Rh": {"Vzz_1e21_V_per_m2": 4.94, "asymmetry": 0.02}, "Ga1": {"Vzz_1e21_V_per_m2": -13.4, "asymmetry": 0.53, "Vzz_axis": "along b (towards a neighbouring Rh)", "isotope": "69Ga", "quadrupole_coupling_size_MHz": 55.3, "highest_NQR_line_MHz": 28.9}, "Ga2": {"Vzz_1e21_V_per_m2": -5.04, "asymmetry": 0.68, "Vzz_axis": "at 47° to its shortest bond (to Ga)", "isotope": "69Ga", "quadrupole_coupling_size_MHz": 20.8, "highest_NQR_line_MHz": 11.2}}}, "ground_state": {"method": "r²SCAN", "program": "dft", "energy_above_hull_meV_per_atom": 0, "magnetic_order": "none"}, "notes_on_the_results": {"notes": ["By Löwdin's projections, Ga1's p orbital along the axis of Vzz holds 0.77 electrons, and the two across it 0.52 each on average; Ga2's p orbital along the axis of Vzz holds 0.76 electrons, and the two across it 0.65 each on average. These counts move charge from anions to cations, so they compare only between sites with like neighbours, and to about 0.03 electron. In our tests such counts followed large changes of a gradient, but not always those of about 10%.", "At Rh, a coarser mesh of k-points may change the gradient by up to a quarter, or by 0.04 × 10²¹ V/m² where it is small.", "The remaining notes are on the crystal's structure and ground state.", "The crystal's relaxation began in space group Cmc2_1 with 8 atoms in the primitive cell, and ended within 0.03 Å of the higher symmetry of space group Cmcm."]}, "run_times": {"this_property": ["r²SCAN single point with electric field gradients, 2 runs (8 atoms): 20 s (1,470 k-points) and 34 s (3,024 k-points) on 16 vCPUs (AMD EPYC).", "r²SCAN single point (8 atoms, 800 k-points): 52 s on 4 vCPUs (AMD EPYC).", "Together these used 18 vCPU-minutes."]}}